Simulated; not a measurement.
{"formula": "Ca4P2O", "space_group": "I4/mmm", "property": "surface energy and band edges", "of": {"face": "(1 0 3)", "termination": "half a plane of Ca, with P at 1.32 Å beneath it as cut"}, "method": {"name": "r²SCAN on a slab, with HSE06 for the band edges that are marked so", "program": "dft", "known_error": "In our tests on ten faces, ionisation energies were on average 0.4 eV off in HSE06 and 0.8 in r²SCAN, and up to 1.1 and 1.7 too low (MgO), and seven faces' affinities 0.3 and 0.4 eV off on average, and up to 0.9 and 1.2; the surface energy is untested."}, "notes": ["The band edges are the crystal's own, and leave out the face's states in the gap.", "The cut leaves half of one plane on each side, and a face that ends in a whole plane can have very different values.", "The cut breaks 17.7 Ca–P (3.04 to 3.22 Å) and 6.6 Ca–O (2.24 to 2.61 Å) bonds per nm², for the two new faces together.", "The slab is bare and stoichiometric. A learned potential (PET-OMat) chose its cut and starting positions, from which r²SCAN relaxed it, with its middle held. A reconstruction may have been missed.", "The remaining notes are on the crystal's structure and ground state.", "The gap in r²SCAN is typically 20 to 30% too narrow, by our tests."], "caution": "Some of these results are doubtful; see the notes after them.", "values": {"surface_energy_J_per_m2": 0.94, "ionisation_energy_eV": 2.22, "electron_affinity_eV": 0.6, "ionisation_energy_hse06_eV": 2.41, "electron_affinity_hse06_eV": 0.36, "gap_at_face_eV": 1.04, "empty_surface_states_below_conduction_bottom_eV": 0.57, "tensile_surface_stress_averaged_over_directions_N_per_m": -0.1, "outer_atoms_move_out_from_slab_middle_A": {"Ca": {"least": -0.61, "greatest": -0.12}}}, "structure": {"cell": {"a": 4.486, "c": 15.042}, "sites": [["Ca", "4c", 0, 0.5, 0], ["Ca", "4e", 0, 0, 0.1732], ["P", "4e", 0, 0, 0.3638], ["O", "2a", 0, 0, 0]], "relaxed_in": "r²SCAN", "starting_structure": "a calculated one from the Materials Project", "slab": {"atoms": 84, "thickness_A": 20.1, "surface_cell": {"a": 8.97, "b": 10.34, "gamma": 102.5}}}, "ground_state": {"method": "r²SCAN", "program": "dft", "energy_above_hull_meV_per_atom": 0, "magnetic_order": "none"}, "notes_on_the_results": {"notes": ["The lowest of the face's empty states lies only 1.17 eV under the vacuum level, and so may reach well outside the face.", "Another cut of this face gives 0.95 J/m²."]}, "run_times": {"this_property": ["The learned potential PET-OMat, first guess at the structure, which DFT may not use (7 atoms): 14 s on 4 vCPUs (AMD EPYC).", "The learned potential PET-OMat, screening and relaxations of candidate slabs, 4 runs (at most 128 atoms): from 28 s (1 face) to 6.2 min (14 faces) on 16 vCPUs (AMD EPYC), summing to 8.2 min.", "r²SCAN relaxation in a fixed cell, 2 runs (16 k-points, cell with vacuum): 13 s (14 atoms, 4 steps) and 17 s (21 atoms, 2 steps) on 4 vCPUs (AMD EPYC).", "r²SCAN relaxation in a fixed cell, 8 runs (cell with vacuum): from 23 s (28 atoms, 8 k-points, 5 steps) to 79 s (84 atoms, 8 k-points, 5 steps) on 16 vCPUs (AMD EPYC), summing to 6.9 min.", "r²SCAN single point, 9 runs: from 7 s (7 atoms, 100 k-points) to 34 s (56 atoms, 3 k-points, cell with vacuum) on 4 vCPUs (AMD EPYC), summing to 2.0 min.", "r²SCAN single point, 11 runs (cell with vacuum): from 19 s (56 atoms, 6 k-points) to 85 s (84 atoms, 10 k-points) on 16 vCPUs (AMD EPYC), summing to 6.4 min.", "r²SCAN single point with band energies, 5 runs (cell with vacuum): from 15 s (21 atoms, 25 k-points, bands at 23 k-points) to 2.2 min (42 atoms, 15 k-points, bands at 35 k-points) on 16 vCPUs (AMD EPYC), summing to 8.2 min.", "r²SCAN single point with band energies (7 atoms, 75 k-points, bands at 1 k-point): 5 s on 4 vCPUs (AMD EPYC).", "HSE06 single point with band energies (7 atoms, 75 k-points, bands at 1 k-point): 16 s on 16 vCPUs (AMD EPYC).", "HSE06 single point, 5 runs (cell with vacuum): from 27 s (14 atoms, 9 k-points) to 2.6 h (56 atoms, 4 k-points) on 16 vCPUs (AMD EPYC), summing to 5.1 h.", "Together these used 90 vCPU-hours.", "These runs were for 5 cuts of its faces together."]}}